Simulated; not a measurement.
{"formula": "KBi2CuS4", "space_group": "Cmc2_1", "property": "point defect", "of": {"defect": "K on Bi's site", "site": ["Bi", "4a", 0, 0.3817, 0.827]}, "method": {"name": "HSE06 supercell at one k-point, with the atoms held where r²SCAN left them after a search in PBEsol, and corrected for its size", "program": "VASP 6.6.1, with our DFT code for the band gap and the permittivities, and pydefect 0.10.1 for the correction", "known_error": "This sort of defect wasn't checked systematically, but donors' levels deeper than 0.1 eV were 0.3 eV from measured ones on average, and anion vacancies' 0.5 eV; it binds localised holes less deeply than our study in r²SCAN, by up to 2 eV in the widest gaps."}, "notes": ["Only the nearest neighbours are listed, so longer bonds may be left out.", "The remaining notes are on the crystal's structure and ground state.", "The ground state's two gaps alone don't show whether spin–orbit coupling has inverted the bands.", "r²SCAN puts Cu's and Ag's filled d levels too high, so such a compound's gap is typically 0.6 to 1.1 eV too narrow, and can close.", "With spin–orbit coupling a gap in r²SCAN is usually too narrow, unless the bands are inverted, so it needn't be nearer the real one than the gap without."], "caution": "Some of these results are doubtful; see the notes after them.", "structure": {"cell": {"a": 4.022, "b": 13.821, "c": 14.33}, "sites": [["K", "4a", 0, 0.1112, 0], ["Bi", "4a", 0, 0.3493, 0.2098], ["Bi", "4a", 0, 0.3817, 0.827], ["Cu", "4a", 0, 0.1486, 0.5262], ["S", "4a", 0, 0.0158, 0.78], ["S", "4a", 0, 0.2546, 0.373], ["S", "4a", 0, 0.2671, 0.6431], ["S", "4a", 0, 0.4289, 0.0065]], "relaxed_in": "r²SCAN", "starting_structure": "a measured one from the Crystallography Open Database"}, "values": {"host_band_gap_eV": 1.5, "stable_charges": null, "transition_levels": [{"charges": "0/-1", "above_valence_band_eV": null, "below_conduction_band_eV": null}, {"charges": "-1/-2", "above_valence_band_eV": null, "below_conduction_band_eV": null}]}, "ground_state": {"method": "r²SCAN", "program": "our DFT code", "energy_above_hull_meV_per_atom": 1, "magnetic_order": "none"}, "notes_on_the_results": {"notes": ["Charges from 0 to −2 were calculated, in a supercell of 80 atoms whose images lie 12.2 Å apart. There, at one mean-value k-point, away from Γ, VASP relaxed ten defect structures with PBEsol, and then, with r²SCAN, the best at each charge that the defect held. A relaxation stops, often at its first step in the second functional, once it is predicted to gain under 4 meV more in the first or 8 meV in the second, and that gain is counted. One that runs out of steps may have up to 50 meV left. The size correction (after Kumagai and Oba) uses a static permittivity of 30 to over 200 by axis. Of two sites it is on the one that is lowest at a charge of −2, by 0.03 eV in PBEsol. Its other charges were started only there, and on another site its levels may differ.", "VASP then ran HSE06 on three of the defect's structures and on the perfect cell, with the atoms held. Those are the states that were stable in r²SCAN or might become so, and the hybrid hasn't tested any other charge. The valence-band top is the perfect cell's highest level, moved by r²SCAN's step from its k-point to the true top, and the gap of 1.5 eV is HSE06's by our DFT code. These values leave out spin–orbit coupling, which narrows the ground state's gap by 0.58 eV.", "As the Fermi level rises through the gap, the defect's charge seems to go from 0 to −1, then −2. (0/−1) isn't settled: at a charge of 0, a further hole may well be held like the one before it, but this method can't show by how much. (−1/−2) isn't settled: at a charge of −1, the study in r²SCAN, with self-interaction taken out, traps its hole, and the hybrid binds it less than that study does, and by under 0.6 eV if at all, on a structure from that study. It isn't known whether the defect can turn positive.", "Counting from the valence-band top, the study from r²SCAN's energies, in the same gap, has (0/−1) not settled; (−1/−2) at 0.34 eV. That study's energy at a charge of −1 isn't plain r²SCAN's, whose self-interaction tends to spread a carrier. The trapped hole's energy is taken from its orbital, as calculated in the same structure without that carrier.", "At a charge of −2, it has 6 S at 3.01 to 3.07 Å and 2 Cu at 3.54 Å, where Bi had 6 S at 2.65 to 3.08 Å and 2 Cu at 3.52 Å.", "With self-interaction taken out, the study in r²SCAN traps a hole 0.34 eV from the valence-band top, at a charge of −1. Methods can differ by half an eV or more on such a carrier, even on one structure.", "These further numbers aren't settled. A state at a charge of −1 isn't counted, since a carrier is bound less than in r²SCAN with its self-interaction taken out. If it is counted, then by HSE06's own states, at 0, −1 and −2, (0/−1) lies 0.26 eV inside the valence band, and (−1/−2) lies 0.25 eV above the valence-band top."]}, "run_times": {"this_property": ["Our DFT code, r²SCAN single point (16 atoms, 24 k-points): 19 s on 4 vCPUs (AMD EPYC).", "Our DFT code, HSE06 single point (16 atoms, 40 k-points): 87 s on 32 vCPUs (AMD EPYC).", "Our DFT code, r²SCAN single point with band energies (16 atoms, 54 k-points, bands at 4 k-points): 24 s on 4 vCPUs (AMD EPYC).", "Our DFT code, r²SCAN DFPT Γ-point phonons, permittivity and Born charges with their ground state (16 atoms, 80 k-points, 363-point k-mesh for the density and further k-points of its own for the field's response): 12 s on one H100 GPU.", "Our DFT code, r²SCAN DFPT Γ-point phonons with their ground state (16 atoms, 240 k-points): 2.5 min on 16 vCPUs (AMD EPYC).", "pydefect, finite-size charge corrections, 19 runs: 2 to 7 s each on 4 vCPUs, summing to 73 s.", "Its runs, timed or not, include those on the perfect crystal, and the semilocal search for the defect's structures."]}}